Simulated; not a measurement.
{"formula": "La3W2N6", "space_group": "I4/mmm", "property": "Bader charges", "method": {"name": "r²SCAN, with Bader's analysis of the density", "program": "our DFT code", "known_error": "In our tests on over 100 crystals, our DFT code's and VASP's mean charges of an element differed by 0.01 e in the median, and by about 0.3 e at most, in perchlorates, where our DFT code's match a calculation with all the electrons."}, "notes": ["A Bader charge is not an oxidation state: in a salt it's usually smaller, and in an alloy it also counts how the atoms share the space.", "Our own script averages the atoms' charges, and gives any maximum of the density on a bond between two like atoms of a non-metal or metalloid to those atoms.", "Electrons between the atoms, as in an electride, count as an atom's unless the density has a maximum there.", "The values leave out spin–orbit coupling."], "structure": {"cell": {"a": 4, "c": 20.049}, "sites": [["La", "2a", 0, 0, 0], ["La", "4e", 0, 0, 0.182], ["W", "4e", 0, 0, 0.4016], ["N", "4e", 0, 0, 0.3047], ["N", "8g", 0, 0.5, 0.0881]], "relaxed_in": "r²SCAN", "starting_structure": "a calculated one from the Open Quantum Materials Database"}, "values": {"mean_charges_e": {"La": 1.85, "W": 2.08, "N": -1.62}, "mean_basin_volumes_Å3": {"La": 18.8, "W": 12.4, "N": 13.2}}, "ground_state": {"method": "r²SCAN", "program": "our DFT code", "energy_above_hull_meV_per_atom": 40, "magnetic_order": "none"}, "run_times": {"this_property": ["Our DFT code, r²SCAN single point with Bader charges (11 atoms, 675 k-points): 23 s on 4 vCPUs (AMD EPYC)."]}}